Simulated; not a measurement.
{"formula": "Sc4Cu3Au", "space_group": "Pmmm", "property": "plasma frequency and Fermi velocity", "method": {"name": "r²SCAN", "program": "The DFT code and BoltzTraP2 26.3.1", "known_error": "In our tests on 28 metals, its plasma frequencies missed the measured ones by 13% in the median and were mostly too high, most of all in the magnets Fe and FeSn, at 1.7 and 2.6 times the measured."}, "notes": ["BoltzTraP2 interpolated the bands from 600 irreducible k-points. The sums over the Fermi surface are at 300 K, without spin–orbit coupling. The plasma frequency is Drude's, unscreened. All electrons are taken to have one mean free path λ, which isn't calculated. Correlations that make electrons heavier are left out."], "structure": {"cell": {"a": 3.301, "b": 4.628, "c": 9.224}, "sites": [["Sc", "1a", 0, 0, 0], ["Sc", "1c", 0, 0, 0.5], ["Sc", "2r", 0, 0.5, 0.2417], ["Cu", "1f", 0.5, 0.5, 0], ["Cu", "2s", 0.5, 0, 0.2463], ["Au", "1h", 0.5, 0.5, 0.5]], "relaxed_in": "r²SCAN", "starting_structure": "a calculated one from the Alexandria database"}, "values": {"plasma_frequency_eV": 4.83, "rms_fermi_velocity_1e5_m_per_s": 5.02, "resistivity_times_mean_free_path_1e-16_ohm_m2": 11.1, "lowest_plasma_frequency_eV": 4.56, "highest_plasma_frequency_eV": 5.23, "resistivity_times_mean_free_path_along_best_axis_1e-16_ohm_m2": 9.31, "resistivity_times_mean_free_path_along_worst_axis_1e-16_ohm_m2": 12.7}, "ground_state": {"method": "r²SCAN", "program": "dft", "energy_above_hull_meV_per_atom": 12, "magnetic_order": "none"}, "notes_on_the_results": {"notes": ["The plasma frequency is 5.23 eV along a, 4.68 along c and 4.56 along b, with a root mean square of 4.83. On their own k-mesh, these sums have 0.63 states per eV and atom at the Fermi level.", "The resistivity times λ is 9.31 × 10⁻¹⁶ Ω m² along a, 11.9 along c and 12.7 along b, with a harmonic mean of 11.1."]}, "run_times": {"this_property": ["r²SCAN single point with band energies (8 atoms, 288 k-points, bands at 107 k-points): 27 s on 4 vCPUs (AMD EPYC).", "r²SCAN single point with band energies, 4 runs (8 atoms, 288 k-points): from 10 s (bands at 249 k-points) to 15 s (bands at 320 k-points) on 16 vCPUs (AMD EPYC), summing to 50 s.", "BoltzTraP2, band interpolation and Boltzmann transport, 3 runs (8 atoms, 8 bands): from 5 s (107 irreducible k-points) to 9 s (600 irreducible k-points) on 4 vCPUs (AMD EPYC), summing to 20 s.", "Together these used 16 vCPU-minutes."]}}